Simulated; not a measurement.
{"material": "amorphous SiO₂/largely crystalline HfO₂ with an oxide layer of 75% B and 25% Tm", "family": "dipole layers between amorphous silica and largely crystalline hafnia", "design": {"dopant": "Tm", "codopant": "B", "share": 75}, "added_cations_1e14_per_cm2": {"B": 5.44, "Tm": 1.81}, "method": "Learned potentials made this structure. NEP89 quenched the two films, and PET-MAD relaxed them, and then, with every mass set to 25 u, melted the middle of the stack at 5000 K, held it at 3200 K for 4.5 ps, cooled it to 1400 K in 9 ps and then to 100 K, and relaxed it. r²SCAN in our DFT code at 500 eV (PAW, Γ point, dipole correction) then relaxed it for up to 12 steps, towards 0.12 eV/Å. Atoms tagged 0 stayed where the potentials put them, and those tagged 2 moved as one body. The undoped stacks' and crystalline oxides' values were calculated beforehand in our DFT code, with the same PAW files. A threshold shift is the vacuum step of a blank, which is the same stack with a layer of HfO₂, less this stack's. The learned potential is poor for open 4f shells, so it melted Lu in place of Tm, and only the DFT relaxation tells the two apart. There Tm is trivalent, with its 4f electrons held in the core, so their levels are left out of the gap.", "check_against_measurements": "This method missed its check: for six elements, differences between mean shifts were 0.32 V off, where 0.25 was allowed and predicting no change gives 0.44. That supports a large change's direction, and not its size. The other quantities are unchecked. No measured shift was compared for B. No measured shift was compared for Tm.", "limits": "There is no silicon channel, gate metal or fixed charge, and the layer was put at the interface by hand. The potentials have no explicit long-range electrostatics. PET-MAD's energies favour large dipoles more than r²SCAN's do, so it probably exaggerates differences between layers. The slab's free faces can set its gap. The melt's height is fixed by an assumed volume for each oxide, which the added thickness mostly repeats.", "note": "This is one small glass. Its step scatters from glass to glass by 0.6 to 1.2 V, depending on the layer, so only the mean of many is a prediction. A state's shares are as our DFT code divides it among the atoms, and another division would give other shares.", "caution": "Some of these results are doubtful; see the notes after them.", "zero_of_the_shifts": "The blank only adds HfO₂ to HfO₂, which should shift nothing, yet its vacuum step lies 0.26 ± 0.05 V from that of the stack with no layer, for an unknown cause. So the zero of these shifts is unsure by about that much, and those from the blank were mostly more negative than the measured ones. This layer's mean shift is negative from the blank and positive from the stack with no layer, so the calculation doesn't show which way it moves a threshold.", "threshold_shift_of_all_cells_V": {"mean": -0.228, "standard_error": 0.086, "cells": 127, "mean_from_the_stack_with_no_layer": 0.036}, "r2SCAN": {"vacuum_step_hafnia_less_silica_eV": -2.352, "slab_gap_eV": 3.52, "highest_filled_state_shares": {"O": 0.95, "Si": 0.03, "Hf": 0.0, "Tm": 0.02, "B": 0.0}, "lowest_empty_state_shares": {"O": 0.37, "Si": 0.0, "Hf": 0.62, "Tm": 0.0, "B": 0.0}, "threshold_shift_V": 1.086, "largest_force_left_eV_per_angstrom": 0.059, "dopants": {"B": {"effective_coordination_number": 2.98, "oxygen_bond_angstrom": 1.372, "share_of_its_oxygens_on_Si": 0.25, "share_of_its_oxygens_on_Hf": 0.62}, "Tm": {"effective_coordination_number": 5.15, "oxygen_bond_angstrom": 2.186, "share_of_its_oxygens_on_Si": 0.67, "share_of_its_oxygens_on_Hf": 0.56}}, "Si_O_Si_bridges": 43, "oxygens_on_one_Si": 10, "O_O_bonds": 0}, "structure_from_the_learned_potentials": {"cell_angstrom": [10.5, 10.5, 29.0], "elements": "O O Si O O O O O O Si Si O Si Si Si O O O Si O O O Si O O O Si Si O O Si O O O Si O Si O O Si O O O O O Si O Si O Si Si O O Si Si Si O O O O O Si O O O O Si Si O O O O Hf O O Hf Hf O O Hf O O O Hf O O O O O O O O O Hf O O O Hf Hf O O Hf O Hf O O Hf O Hf O Hf O O O Hf O Hf Hf O O O O O Hf Hf O Hf Hf Hf Hf O O O O O O Hf O O O O Hf O O O Tm O O O O O O B O B O O B B B O B O Tm", "tags": "01111011100000101111101111100001011011100010001001100011011011101101010121122121111122211211222211222111122221212111122222112112111111221122222211111111111111111111", "positions_angstrom": [[4.499, 5.243, 8.196], [1.956, 2.617, 9.929], [4.01, 5.659, 14.374], [6.131, 7.127, 12.669], [5.539, 9.14, 11.16], [5.368, 9.921, 8.025], [9.642, 4.727, 14.23], [9.236, 0.94, 11.075], [10.072, 7.318, 10.207], [0.792, 3.009, 8.846], [7.914, 2.068, 6.572], [8.447, 5.785, 8.705], [2.76, 0.124, 5.831], [0.438, 2.083, 6.061], [8.723, 6.418, 10.196], [2.792, 8.955, 5.418], [0.484, 9.551, 11.257], [7.527, 7.468, 10.436], [0.177, 8.007, 11.548], [8.957, 5.45, 11.524], [1.573, 7.279, 11.854], [0.823, 3.657, 5.676], [6.082, 7.546, 11.141], [5.97, 1.24, 9.989], [9.884, 10.443, 13.499], [7.54, 3.082, 10.636], [2.472, 1.948, 11.33], [3.788, 9.513, 8.219], [1.086, 4.467, 8.127], [6.609, 2.054, 5.566], [2.963, 7.455, 6.249], [5.105, 6.609, 10.267], [4.731, 3.863, 5.941], [5.614, 2.352, 12.324], [4.371, 5.263, 9.799], [4.02, 1.155, 5.413], [2.208, 5.793, 11.84], [9.62, 7.966, 12.842], [7.443, 9.551, 13.867], [8.201, 5.135, 7.248], [9.337, 1.757, 5.818], [6.716, 5.608, 6.679], [1.182, 1.378, 12.114], [8.079, 3.522, 7.276], [2.84, 0.066, 7.45], [6.01, 0.874, 8.441], [5.08, 3.872, 10.266], [5.057, 2.26, 6.099], [9.622, 5.495, 6.478], [9.024, 2.531, 10.882], [5.998, 2.663, 10.787], [3.342, 8.028, 7.726], [1.396, 0.926, 5.371], [5.08, 5.308, 6.666], [3.958, 9.759, 11.191], [9.885, 4.623, 12.615], [7.493, 1.018, 7.762], [3.612, 0.852, 11.032], [3.425, 5.816, 12.888], [1.676, 6.366, 6.266], [2.86, 5.347, 10.413], [9.015, 9.095, 13.867], [9.897, 3.09, 9.643], [4.261, 6.503, 5.868], [3.377, 9.285, 9.765], [0.956, 4.843, 12.261], [0.707, 5.04, 6.615], [10.44, 0.361, 12.024], [0.707, 1.94, 7.643], [3.263, 2.906, 12.396], [5.08, 1.998, 7.712], [7.269, 0.391, 18.047], [9.069, 4.792, 22.09], [5.788, 10.295, 20.039], [9.522, 3.087, 12.311], [3.817, 2.205, 23.195], [7.317, 2.206, 23.197], [1.972, 0.081, 20.007], [5.566, 6.154, 23.57], [7.336, 9.067, 19.262], [0.012, 5.82, 18.117], [4.085, 8.926, 18.465], [7.102, 3.651, 18.612], [9.214, 7.303, 17.115], [0.313, 8.928, 21.814], [9.07, 3.35, 23.619], [3.817, 8.927, 21.811], [2.965, 3.704, 17.742], [6.022, 7.559, 19.714], [3.821, 6.206, 21.612], [9.076, 8.713, 15.494], [0.202, 8.484, 18.127], [7.311, 8.926, 21.812], [9.062, 10.04, 22.097], [7.315, 6.208, 21.612], [9.063, 0.906, 23.57], [2.246, 5.767, 19.206], [0.6, 7.052, 19.682], [5.565, 10.044, 22.1], [7.322, 3.677, 21.804], [2.066, 3.347, 23.613], [0.133, 0.97, 19.432], [4.71, 6.101, 17.807], [5.047, 3.909, 18.164], [8.972, 4.904, 20.012], [0.318, 6.208, 21.61], [5.57, 4.794, 22.088], [5.566, 0.909, 23.576], [0.314, 7.451, 23.2], [1.323, 9.269, 16.194], [3.816, 7.452, 23.2], [7.25, 8.329, 17.333], [9.061, 8.596, 23.624], [5.41, 5.033, 19.995], [9.277, 3.971, 18.006], [2.21, 7.982, 20.191], [7.286, 5.864, 19.446], [0.316, 2.204, 23.194], [2.065, 6.152, 23.566], [3.82, 3.676, 21.802], [2.065, 0.905, 23.567], [0.313, 0.957, 21.611], [8.739, 7.499, 19.325], [7.098, 1.702, 19.513], [7.312, 7.451, 23.201], [8.066, 5.7, 17.497], [1.829, 5.354, 17.008], [2.065, 10.039, 22.095], [4.678, 7.909, 16.779], [3.917, 7.008, 19.654], [3.552, 9.329, 12.666], [5.432, 3.243, 16.38], [2.887, 1.36, 17.911], [8.975, 10.199, 20.013], [3.823, 0.957, 21.613], [2.065, 8.595, 23.623], [3.834, 0.339, 19.308], [5.077, 2.147, 19.23], [7.313, 0.957, 21.614], [0.318, 3.677, 21.8], [5.562, 8.598, 23.629], [2.069, 4.791, 22.088], [9.066, 6.154, 23.568], [5.568, 3.352, 23.615], [0.542, 6.965, 15.942], [5.348, 8.779, 13.622], [5.236, 4.599, 14.436], [2.643, 7.378, 16.756], [4.526, 2.356, 14.373], [9.075, 2.281, 19.234], [1.018, 2.701, 18.658], [2.86, 5.114, 15.356], [9.702, 4.041, 15.435], [8.703, 3.398, 16.096], [4.446, 2.55, 13.008], [5.358, 9.479, 15.745], [0.061, 0.269, 17.58], [2.264, 2.554, 18.082], [0.558, 9.572, 17.286], [5.076, 3.388, 15.088], [4.568, 7.113, 14.905], [1.496, 7.898, 16.202], [0.314, 4.162, 16.295], [7.319, 10.056, 16.054]]}, "structure_after_r2SCAN": {"cell_angstrom": [10.5, 10.5, 29.0], "elements": "O O Si O O O O O O Si Si O Si Si Si O O O Si O O O Si O O O Si Si O O Si O O O Si O Si O O Si O O O O O Si O Si O Si Si O O Si Si Si O O O O O Si O O O O Si Si O O O O Hf O O Hf Hf O O Hf O O O Hf O O O O O O O O O Hf O O O Hf Hf O O Hf O Hf O O Hf O Hf O Hf O O O Hf O Hf Hf O O O O O Hf Hf O Hf Hf Hf Hf O O O O O O Hf O O O O Hf O O O Tm O O O O O O B O B O O B B B O B O Tm", "tags": "01111011100000101111101111100001011011100010001001100011011011101101010121122121111122211211222211222111122221212111122222112112111111221122222211111111111111111111", "positions_angstrom": [[4.499, 5.243, 8.196], [2.004, 2.7, 9.886], [4.047, 6.019, 14.251], [6.228, 7.319, 12.611], [5.498, 9.223, 11.068], [5.368, 9.921, 8.025], [9.618, 5.048, 14.124], [9.222, 1.085, 11.108], [10.018, 7.549, 10.051], [0.792, 3.009, 8.846], [7.914, 2.068, 6.572], [8.447, 5.785, 8.705], [2.76, 0.124, 5.831], [0.438, 2.083, 6.061], [8.721, 6.575, 10.096], [2.792, 8.955, 5.418], [0.527, 9.757, 11.132], [7.496, 7.6, 10.292], [0.144, 8.22, 11.387], [9.0, 5.655, 11.438], [1.509, 7.442, 11.69], [0.823, 3.657, 5.676], [6.088, 7.642, 11.064], [6.004, 1.284, 9.981], [10.011, 10.639, 13.45], [7.526, 3.197, 10.62], [2.529, 2.08, 11.292], [3.788, 9.513, 8.219], [1.086, 4.467, 8.127], [6.609, 2.054, 5.566], [2.963, 7.455, 6.249], [5.119, 6.632, 10.276], [4.731, 3.863, 5.941], [5.639, 2.391, 12.311], [4.365, 5.303, 9.788], [4.02, 1.155, 5.413], [2.188, 5.981, 11.752], [9.575, 8.22, 12.677], [7.492, 9.914, 13.664], [8.201, 5.135, 7.248], [9.337, 1.757, 5.818], [6.716, 5.608, 6.679], [1.224, 1.563, 12.08], [8.079, 3.522, 7.276], [2.84, 0.066, 7.45], [6.01, 0.874, 8.441], [5.043, 3.906, 10.283], [5.057, 2.26, 6.099], [9.622, 5.495, 6.478], [9.011, 2.67, 10.889], [6.004, 2.713, 10.762], [3.342, 8.028, 7.726], [1.396, 0.926, 5.371], [5.08, 5.308, 6.666], [3.922, 9.859, 11.138], [9.897, 4.83, 12.534], [7.493, 1.018, 7.762], [3.633, 0.958, 10.967], [3.403, 6.147, 12.794], [1.676, 6.366, 6.266], [2.85, 5.436, 10.373], [9.027, 9.366, 13.711], [9.91, 3.147, 9.646], [4.261, 6.503, 5.868], [3.314, 9.333, 9.752], [0.983, 4.998, 12.222], [0.707, 5.04, 6.615], [10.503, 0.54, 11.957], [0.707, 1.94, 7.643], [3.314, 3.026, 12.377], [5.08, 1.998, 7.712], [7.241, 0.917, 17.878], [9.058, 5.392, 21.956], [5.784, 10.849, 19.9], [9.51, 3.289, 12.294], [3.806, 2.805, 23.061], [7.306, 2.806, 23.063], [1.966, 0.65, 19.877], [5.555, 6.754, 23.436], [7.332, 9.605, 19.115], [0.016, 6.34, 18.016], [4.077, 9.469, 18.301], [7.079, 4.181, 18.512], [9.206, 7.779, 17.0], [0.302, 9.529, 21.68], [9.059, 3.95, 23.485], [3.806, 9.528, 21.677], [2.95, 4.231, 17.673], [6.019, 8.105, 19.56], [3.81, 6.806, 21.478], [9.042, 9.043, 15.337], [0.199, 9.011, 17.974], [7.3, 9.527, 21.678], [9.05, 10.641, 21.963], [7.304, 6.808, 21.478], [9.051, 1.506, 23.436], [2.257, 6.349, 19.059], [0.595, 7.617, 19.54], [5.554, 10.644, 21.966], [7.31, 4.278, 21.67], [2.055, 3.948, 23.479], [0.117, 1.494, 19.278], [4.7, 6.632, 17.681], [5.029, 4.441, 18.057], [8.969, 5.447, 19.892], [0.306, 6.809, 21.476], [5.558, 5.394, 21.954], [5.555, 1.509, 23.442], [0.303, 8.051, 23.066], [1.261, 9.762, 16.004], [3.804, 8.052, 23.066], [7.322, 8.867, 17.214], [9.05, 9.196, 23.49], [5.396, 5.593, 19.872], [9.3, 4.476, 17.913], [2.201, 8.553, 20.063], [7.284, 6.397, 19.314], [0.304, 2.805, 23.06], [2.054, 6.752, 23.432], [3.808, 4.276, 21.668], [2.054, 1.506, 23.433], [0.302, 1.557, 21.476], [8.739, 8.027, 19.202], [7.077, 2.226, 19.353], [7.301, 8.052, 23.067], [8.065, 6.185, 17.372], [1.832, 5.877, 16.876], [2.054, 10.64, 21.961], [4.646, 8.396, 16.614], [3.909, 7.581, 19.518], [3.548, 9.479, 12.63], [5.435, 3.748, 16.298], [2.843, 1.881, 17.76], [8.957, 10.758, 19.874], [3.812, 1.557, 21.479], [2.054, 9.195, 23.489], [3.821, 0.876, 19.144], [5.042, 2.67, 19.093], [7.302, 1.558, 21.479], [0.306, 4.278, 21.666], [5.551, 9.199, 23.495], [2.058, 5.392, 21.954], [9.054, 6.754, 23.434], [5.557, 3.952, 23.481], [0.543, 7.43, 15.804], [5.446, 9.04, 13.47], [5.227, 4.914, 14.243], [2.64, 7.914, 16.56], [4.61, 2.648, 14.37], [9.06, 2.801, 19.128], [0.974, 3.229, 18.5], [2.913, 5.542, 15.288], [9.712, 4.443, 15.356], [8.746, 3.774, 16.049], [4.498, 2.703, 12.992], [5.422, 9.884, 15.557], [0.051, 0.789, 17.42], [2.234, 3.081, 17.944], [0.537, 10.087, 17.112], [5.1, 3.762, 14.992], [4.64, 7.451, 14.806], [1.466, 8.398, 16.023], [0.311, 4.676, 16.205], [7.364, 10.542, 15.858]]}, "notes_on_the_results": {"known_limit": "Where our DFT code holds a lanthanide's 4f shell in the core, it uses pslibrary's PAW files with an added f projector. That projector was set by agreement with VASP, so a repeat in VASP isn't wholly independent. "}, "run_times": ["melt and quench of 2 cells with the learned potential PET-MAD, 64 runs (164 atoms): 2,099 to 4,952 s each on 4 vCPUs (AMD EPYC, Intel Xeon).", "r²SCAN relaxation in our DFT code, 128 runs (164 atoms): 104 to 811 s each on 16 vCPUs (AMD EPYC, Intel Xeon).", "HSE06 single point in our DFT code, 4 runs (164 atoms): 453 to 1,046 s each on 16 vCPUs (AMD EPYC, Intel Xeon)."]}